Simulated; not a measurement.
{"material": "amorphous Ge₄₈Sn₁₃Te₂₃Se₁₆", "nominal_atomic_percent": {"Ge": 48.0, "Se": 16.0, "Sn": 13.0, "Te": 23.0}, "how_its_cells_were_made": "A learned potential (a NEP) cooled 6 melts of about 100 atoms (starting temperature 1200 K) at 0.7 K/ps, under 0.3 GPa, and another, PET-MAD, annealed them. VASP, in r²SCAN+rVV10 without spin, then relaxed each glass's atoms and volume at 0 K. The melts were cooled under a load, which was chosen to bring six trial glasses near their measured densities. So fast a quench leaves more disorder than a real glass has, and the composition may really crystallise or unmix.", "cell": "Number 4 of 6. One cell's values scatter about the glass's.", "atoms_in_the_cell": {"Ge": 48, "Se": 16, "Sn": 13, "Te": 23}, "structure": {"method": "A learned potential's quench, last relaxed in r²SCAN+rVV10 by our DFT code.", "cubic_cell_side_angstrom": 14.041, "positions_angstrom": {"Ge": [[7.94, 2.75, 13.94], [8.81, 1.76, 10.23], [4.69, 0.47, 3.69], [9.7, 2.5, 1.71], [6.99, 11.41, 11.24], [4.95, 2.86, 4.26], [3.12, 11.62, 10.58], [3.61, 0.99, 13.96], [3.7, 3.56, 0.37], [5.58, 5.46, 12.23], [6.07, 4.28, 0.25], [11.18, 8.57, 11.24], [4.7, 10.57, 0.72], [14.01, 0.64, 7.85], [9.79, 11.06, 5.78], [1.12, 12.2, 2.5], [4.94, 0.74, 11.86], [3.02, 9.84, 6.47], [7.51, 5.27, 10.79], [2.01, 7.69, 9.95], [3.55, 4.52, 11.18], [7.82, 3.99, 6.24], [1.19, 9.55, 13.09], [8.01, 7.59, 6.96], [6.7, 5.54, 2.38], [11.95, 6.58, 9.9], [7.34, 1.18, 12.15], [10.31, 4.94, 8.72], [6.34, 8.97, 11.01], [13.33, 8.61, 6.62], [14.0, 7.16, 8.57], [9.26, 8.82, 2.82], [2.12, 1.26, 6.39], [3.98, 3.06, 6.54], [11.32, 1.93, 10.78], [3.05, 9.72, 9.0], [4.17, 2.4, 10.25], [7.84, 3.69, 8.92], [2.99, 11.23, 13.05], [12.13, 5.37, 13.78], [2.87, 5.24, 7.2], [5.66, 13.98, 8.14], [1.89, 13.16, 0.16], [1.83, 4.82, 13.08], [5.59, 2.4, 8.31], [5.19, 12.86, 10.35], [4.73, 7.71, 12.51], [2.24, 7.34, 12.42]], "Se": [[5.16, 8.18, 0.75], [11.75, 13.6, 10.23], [11.34, 7.74, 13.55], [0.04, 13.53, 12.71], [12.97, 13.51, 3.07], [11.29, 1.43, 0.14], [2.76, 7.25, 5.87], [3.84, 6.07, 9.28], [6.15, 5.9, 6.35], [7.43, 13.23, 6.75], [8.67, 9.94, 0.79], [5.47, 0.47, 1.38], [13.35, 5.39, 11.53], [3.61, 10.68, 2.9], [8.32, 7.56, 10.41], [7.21, 3.48, 3.63]], "Sn": [[0.77, 12.89, 10.08], [5.4, 11.94, 4.63], [0.36, 4.74, 4.56], [13.78, 2.56, 12.27], [6.87, 11.87, 1.68], [1.24, 8.14, 2.93], [11.06, 12.69, 1.4], [8.63, 7.22, 13.62], [5.11, 7.21, 4.02], [11.04, 11.54, 11.99], [9.9, 1.55, 5.37], [13.49, 1.79, 1.75], [9.43, 13.7, 8.56]], "Te": [[0.55, 10.73, 5.81], [3.34, 4.36, 2.85], [1.52, 1.8, 9.93], [11.66, 2.68, 8.18], [2.05, 0.76, 3.75], [12.04, 3.09, 3.98], [8.17, 12.9, 13.17], [9.44, 4.46, 12.46], [8.97, 0.14, 2.93], [5.64, 9.44, 8.55], [3.51, 13.04, 6.87], [7.39, 9.18, 4.66], [13.76, 9.97, 1.17], [11.25, 10.45, 3.62], [11.01, 9.35, 7.56], [9.06, 11.09, 9.66], [9.38, 6.14, 2.29], [12.89, 7.25, 4.4], [0.36, 4.71, 7.75], [13.68, 9.96, 10.96], [11.36, 13.25, 6.46], [0.29, 5.65, 1.48], [9.96, 5.71, 6.16]]}}, "density": {"method": "The volume that VASP's r²SCAN+rVV10 gave after the learned potential's quench.", "known_error": "It was about 4% under the measured density in 32 chalcogenide glasses and films.", "g_per_cm3": 5.54}, "thermal_conductivity": {"method": "Calculated by the harmonic theory of Allen and Feldman, in r²SCAN+rVV10 without spin, by our plane-wave PAW DFT code. That relaxed the cell's atoms again at its volume, to 0.003 eV/Å, and found its force constants by perturbation theory, at 300 eV and Γ. They were interpolated to 4×4×4 wavevectors. The long-ranged forces of the Born charges are left out in this cell, where the filled and empty levels at that k-point, which may be a defect's, lie within 0.5 eV, and the levels there are smeared by 0.05 eV. A mode's diffusivity sums its couplings to the others by the heat flux, and we gave that sum's delta function a Gaussian's standard deviation of 0.37 meV, which is four spacings of the lower half of the modes. The modes have Bose–Einstein statistics, and the structure is frozen at every temperature. Anharmonicity, the long free paths of sound waves, any electrons' heat and a film's interfaces are left out.", "known_error": "It usually reads low, and it failed its check on changes. For about 35 chalcogenide glasses and films at room temperature, it gave a median of about 0.75 of the measured value, and 0.6 to 1.15 for eight in ten. Most bulk selenides read about 0.7, as did Ge₂Sb₂Te₅, the best-measured film, while one laboratory's films and two Te-rich glasses mostly read high. It followed the changes among bulk Ge–Ga–Se glasses, but among like tellurides it did worse than assuming none. Other temperatures are unchecked, and many such glasses soften or crystallise below 600 K.", "at_300_k_w_per_m_k": 0.202, "along_x_y_and_z_at_300_k_w_per_m_k": [0.188, 0.22, 0.199], "by_temperature_w_per_m_k": {"100 K": 0.182, "150 K": 0.194, "200 K": 0.199, "250 K": 0.201, "300 K": 0.202, "400 K": 0.204, "500 K": 0.204, "600 K": 0.205}}, "run_times": ["r²SCAN+rVV10 relaxation, perturbation theory and Allen–Feldman sums in our DFT code (100 atoms): 818 s on 16 vCPUs (AMD EPYC)."]}